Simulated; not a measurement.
{"formula": "CaYCuS3", "space_group": "Cmcm", "property": "electric field gradients and quadrupole couplings", "method": {"name": "r²SCAN", "program": "dft", "known_error": "In our tests on 74 crystals, 83 quadrupole couplings of various elements lay typically 10% from the measured ones, and within 25% four times in five, though small ones can be far off."}, "notes": ["The gradients are for atoms at rest. Vzz is the tensor's principal value of largest size. A coupling is the size of eQVzz/h, for the isotope's tabulated quadrupole moment Q (Stone, IAEA, INDC(NDS)-0833, 2021). A site's number counts its element's sites in the structure's order.", "The remaining notes are on the crystal's structure and ground state.", "r²SCAN puts Cu's and Ag's filled d levels too high, so such a compound's gap is typically 0.6 to 1.1 eV too narrow, and can close."], "caution": "Some of these results are doubtful; see the notes after them.", "values": {"sites": {"Ca": {"Vzz_1e21_V_per_m2": -1.62, "asymmetry": 0.76, "isotope": "43Ca", "quadrupole_coupling_size_MHz": 1.6, "highest_NQR_line_MHz": 0.322}, "Y": {"Vzz_1e21_V_per_m2": 2.7, "asymmetry": 0.29}, "Cu": {"Vzz_1e21_V_per_m2": 1.25, "asymmetry": 0.5, "Vzz_axis": "along a", "isotope": "63Cu", "quadrupole_coupling_size_MHz": 6.63, "highest_NQR_line_MHz": 3.46}, "S1": {"Vzz_1e21_V_per_m2": 3.69, "asymmetry": 0.99, "isotope": "33S", "quadrupole_coupling_size_MHz": 6.19, "highest_NQR_line_MHz": 3.56}, "S2": {"Vzz_1e21_V_per_m2": 4.07, "asymmetry": 0.06, "isotope": "33S", "quadrupole_coupling_size_MHz": 6.82, "highest_NQR_line_MHz": 3.41}}}, "structure": {"cell": {"a": 3.844, "b": 12.569, "c": 10.254}, "sites": [["Ca", "4c", 0, 0.246, 0.25], ["Y", "4a", 0, 0, 0], ["Cu", "4c", 0, 0.5231, 0.25], ["S", "4c", 0, 0.9144, 0.25], ["S", "8f", 0, 0.3599, 0.5764]], "relaxed_in": "r²SCAN", "starting_structure": "a calculated one, made by putting other elements into a structure from the Materials Project or the Crystallography Open Database and relaxing it with the learned potential PET-OMat"}, "ground_state": {"method": "r²SCAN", "program": "dft", "energy_above_hull_meV_per_atom": 0, "magnetic_order": "none"}, "notes_on_the_results": {"notes": ["By Löwdin's projections, Cu's d orbitals hold 9.77 electrons, and dxy + dx²−y² − (dxz + dyz)/2 − dz² is −0.02, with z along the axis of Vzz. These counts move charge from anions to cations, so they compare only between sites with like neighbours, and to about 0.03 electron. A positive imbalance makes Vzz more positive, but uneven p orbitals, which aren't counted, often outweigh it.", "Where the asymmetry is near 1, Vzz's sign and axis say little."]}, "run_times": {"this_property": ["r²SCAN single point with electric field gradients (12 atoms, 180 k-points): 17 s on 4 vCPUs (AMD EPYC).", "r²SCAN single point (12 atoms, 180 k-points): 23 s on 4 vCPUs (AMD EPYC).", "Together these used 2.7 vCPU-minutes."]}}